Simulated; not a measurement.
{"formula": "CaMnFeGe2", "space_group": "I-4m2", "property": "orbital make-up of the electronic states", "method": {"name": "r²SCAN, with Löwdin's projections of the states", "program": "our DFT code", "known_error": "In our tests on 61 crystals, our DFT code and VASP agreed within 0.05 eV on a centre and 1 point on a share nine times in ten, but another choice of orbitals often changes a share by 10 to 60% of itself, and typically moves a centre by 0.1 eV, or by 0.3 for an early metal's d and 0.7 for a metal's p."}, "notes": ["Our DFT code projects the states on free atoms' orbitals, made orthogonal by Löwdin's method, and our own script averages over energy, so counts and shares are approximate.", "A shell's centre is the mean energy of the middle 80% of its filled states, over all its element's atoms, and its marks are the means around their 10% and 90% points. Its count includes its share of the bonds, so a formally empty shell has one too.", "Energies are from the Fermi level, and states are counted down to −12 eV, or −17 for Ge 4s and Ge 4p. A shell may have gaps between its marks, so its centre is a mean and needn't be a level. Weight in a distant band can pull a mark far out, and the centre too.", "Densities of states are of both spins, and are converged to about 5%, except beside narrow peaks and in dips. Those at the Fermi level are averaged over about 0.1 eV, so beside a steep edge they take in its tail.", "The rest of the states lies in shells that aren't named, such as most elements' outer s, or in no orbital, as between the atoms. Most metals' empty p shells aren't projected on, so their neighbours' counts and shares take in part of that weight.", "The empty d shell of Ca is projected on for the shares, and not for the counts.", "The d shell of Ca is wide enough to take in part of the neighbours' states, so its weight at the Fermi level can be too high.", "The remaining notes are on the crystal's structure and ground state.", "r²SCAN puts the magnetic metals Cr, Fe and Co too low in energy beside many of their compounds, so one that has been made can seem unstable, most of all where that element is among its competing phases.", "r²SCAN can give a metal moments that are too large, or that the real one lacks, and can choose the wrong order."], "values": {"filled_shells": {"Mn 3d": {"electrons_per_atom": 5.7, "centre_eV": -2.96, "lower_mark_eV": -4.3, "upper_mark_eV": -0.9}, "Fe 3d": {"electrons_per_atom": 6.7, "centre_eV": -2.89, "lower_mark_eV": -4.4, "upper_mark_eV": -0.6}, "Ge 4s": {"electrons_per_atom": 1.5, "centre_eV": -9.02, "lower_mark_eV": -10.5, "upper_mark_eV": -4.5}, "Ge 4p": {"electrons_per_atom": 3.6, "centre_eV": -2.96, "lower_mark_eV": -5.6, "upper_mark_eV": -1.0}}, "states_at_the_fermi_level_per_eV_per_atom": 0.24, "mean_states_per_eV_per_atom_in_ranges_from_the_fermi_level": {"−1.5 to 0 eV": 0.6, "−0.3 to 0 eV": 0.44, "0 to 0.3 eV": 0.18, "0 to 1.5 eV": 0.66}, "shares_at_the_fermi_level_percent": {"Fe 3d": 47, "Ge 4p": 20, "Mn 3d": 19, "Ca 3d": 8, "the rest": 6}, "states_at_the_fermi_level_per_eV_per_atom_of_its_element": {"Ca 3d": 0.097, "Mn 3d": 0.23, "Fe 3d": 0.57, "Ge 4s": 0.002, "Ge 4p": 0.12}}, "structure": {"cell": {"a": 4.061, "c": 10.906}, "sites": [["Ca", "2a", 0, 0, 0], ["Mn", "2c", 0, 0.5, 0.25], ["Fe", "2d", 0, 0.5, 0.75], ["Ge", "4e", 0, 0, 0.3799]], "relaxed_in": "r²SCAN", "starting_structure": "a calculated one from the Materials Project"}, "ground_state": {"method": "r²SCAN", "program": "our DFT code", "energy_above_hull_meV_per_atom": 54, "magnetic_order": "antiferromagnetic"}, "notes_on_the_results": {"notes": ["Within 1.5 eV of the Fermi level the density of states, per eV and atom and averaged over about 0.1 eV, is highest (1.00) at +0.80 eV. Within 1.5 eV of the Fermi level it is lowest (0.16) at +0.15 eV."]}, "run_times": {"this_property": ["Our DFT code, r²SCAN single point with density of states, 2 runs (10 atoms, 324 k-points, 1,536-point k-mesh for the density of states, spin-polarised): 38 to 39 s each on 16 vCPUs (AMD EPYC).", "Of these, the runs added for the analysis of the shells (methods run: r²SCAN) used 10 vCPU-minutes.", "Of these, the runs added for the analysis of the Fermi level (methods run: r²SCAN) used 10 vCPU-minutes.", "A calculation may also rest on runs that weren't added for it."]}}